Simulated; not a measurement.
{"formula": "Sr4ZnIn3", "space_group": "P4/mmm", "property": "orbital make-up of the electronic states", "method": {"name": "r²SCAN, with Löwdin's projections of the states", "program": "our DFT code", "known_error": "In our tests on 61 crystals, our DFT code and VASP agreed within 0.05 eV on a centre and 1 point on a share nine times in ten, but another choice of orbitals often changes a share by 10 to 60% of itself, and typically moves a centre by 0.1 eV, or by 0.3 for an early metal's d and 0.7 for a metal's p."}, "notes": ["Our DFT code projects the states on free atoms' orbitals, made orthogonal by Löwdin's method, and our own script averages over energy, so counts and shares are approximate.", "A shell's centre is the mean energy of the middle 80% of its filled states, over all its element's atoms, and its marks are the means around their 10% and 90% points. Its count includes its share of the bonds, so a formally empty shell has one too.", "In our tests against measurement (in arXiv:1505.05245 and arXiv:2007.11150), r²SCAN put the d states of Zn and Cd 1.6 to 3.2 eV too high.", "Energies are from the Fermi level, and states are counted down to −17 eV. A shell may have gaps between its marks, so its centre is a mean and needn't be a level. Weight in a distant band can pull a mark far out, and the centre too.", "Densities of states are of both spins, and are converged to about 5%, except beside narrow peaks and in dips. Those at the Fermi level are averaged over about 0.1 eV, so beside a steep edge they take in its tail.", "The rest of the states lies in shells that aren't named, such as most elements' outer s, or in no orbital, as between the atoms. Most metals' empty p shells aren't projected on, so their neighbours' counts and shares take in part of that weight.", "The empty d shell of Sr is projected on for the shares, and not for the counts.", "The d shell of Sr is wide enough to take in part of the neighbours' states, so its weight at the Fermi level can be too high.", "These states are calculated without spin–orbit coupling, which would split In 5p."], "values": {"filled_shells": {"Zn 3d": {"electrons_per_atom": 10.0, "centre_eV": -7.09, "lower_mark_eV": -7.1, "upper_mark_eV": -7.0}, "In 5s": {"electrons_per_atom": 1.6, "centre_eV": -5.14, "lower_mark_eV": -6.2, "upper_mark_eV": -2.9}, "In 5p": {"electrons_per_atom": 2.7, "centre_eV": -1.18, "lower_mark_eV": -3.3, "upper_mark_eV": -0.3}}, "states_at_the_fermi_level_per_eV_per_atom": 0.56, "mean_states_per_eV_per_atom_in_ranges_from_the_fermi_level": {"−1.5 to 0 eV": 0.71, "−0.3 to 0 eV": 0.62, "0 to 0.3 eV": 0.5, "0 to 1.5 eV": 0.52}, "shares_at_the_fermi_level_percent": {"In 5p": 43, "Sr 4d": 42, "In 5s": 3, "the rest": 12}, "states_at_the_fermi_level_per_eV_per_atom_of_its_element": {"Sr 4d": 0.47, "Zn 3d": 0.005, "In 5s": 0.044, "In 5p": 0.65}}, "structure": {"cell": {"a": 4.012, "c": 16.161}, "sites": [["Sr", "2g", 0, 0, 0.1174], ["Sr", "2g", 0, 0, 0.3737], ["Zn", "1c", 0.5, 0.5, 0], ["In", "1d", 0.5, 0.5, 0.5], ["In", "2h", 0.5, 0.5, 0.2469]], "relaxed_in": "r²SCAN", "starting_structure": "a calculated one from the Alexandria database"}, "ground_state": {"method": "r²SCAN", "program": "our DFT code", "energy_above_hull_meV_per_atom": 34, "magnetic_order": "none"}, "notes_on_the_results": {"notes": ["Within 1.5 eV of the Fermi level the density of states, per eV and atom and averaged over about 0.1 eV, is highest (0.83) at −1.05 eV. Within 1.5 eV of the Fermi level it is lowest (0.47) at +0.25 eV."]}, "run_times": {"this_property": ["Our DFT code, r²SCAN single point with density of states, 2 runs (8 atoms, 243 k-points, 1,024-point k-mesh for the density of states): 15 to 16 s each on 16 vCPUs (AMD EPYC).", "Of these, the runs added for the analysis of the shells (methods run: r²SCAN) used 4.0 vCPU-minutes.", "Of these, the runs added for the analysis of the Fermi level (methods run: r²SCAN) used 4.3 vCPU-minutes.", "A calculation may also rest on runs that weren't added for it."]}}